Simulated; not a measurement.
{"formula": "C10H9ClO2", "space_group": "P-1", "property": "band gap", "method": {"name": "HSE06, without phonons or spin–orbit coupling, but for the values that name the coupling", "program": "dft", "known_error": ""}, "notes": ["HSE06's band edges were sought on its k-mesh, at points where the ground state's bands lie at or near their edges, and where its own levels pointed to a narrower gap. So a place that symmetry doesn't fix is usually taken from those bands, and is only rough.", "Coordinates of k are in the reciprocal axes of the conventional cell."], "values": {"band_gap_eV": 3.5, "gap_type": "indirect", "valence_top_at": "near k = (0.06, 0.23, −0.5)", "conduction_bottom_at": "near k = (0.41, 0.24, −0.07)", "least_direct_gap_eV": 3.56, "least_direct_gap_at": "zone-boundary point k = (0.5, −0.5, 0)", "band_gap_with_spin_orbit_eV": 3.5}, "structure": {"cell": {"a": 7.175, "b": 7.712, "c": 8.919, "alpha": 113.67, "beta": 106.78, "gamma": 91.71}, "sites": [["C", "2i", 0.0186, 0.2609, 0.024], ["C", "2i", 0.0316, 0.6805, 0.7035], ["C", "2i", 0.0911, 0.6765, 0.8644], ["C", "2i", 0.1432, 0.2557, 0.3491], ["C", "2i", 0.1911, 0.1936, 0.0768], ["C", "2i", 0.241, 0.9009, 0.5317], ["C", "2i", 0.2591, 0.193, 0.2408], ["C", "2i", 0.4238, 0.8173, 0.5493], ["C", "2i", 0.4372, 0.6673, 0.3844], ["C", "2i", 0.4449, 0.127, 0.2896], ["H", "2i", 0.0319, 0.7374, 0.1021], ["H", "2i", 0.1222, 0.634, 0.6209], ["H", "2i", 0.1002, 0.0906, 0.6419], ["H", "2i", 0.1865, 0.2508, 0.4738], ["H", "2i", 0.2766, 0.143, -0.0102], ["H", "2i", 0.29, 0.5917, 0.2973], ["H", "2i", 0.485, 0.0265, 0.182], ["H", "2i", 0.5004, 0.7302, 0.3161], ["H", "2i", 0.4722, 0.4362, 0.5929], ["O", "2i", 0.1011, 0.8333, 0.3937], ["O", "2i", 0.234, 0.0497, 0.6697], ["Cl", "2i", 0.3102, 0.595, 0.9267]], "relaxed_in": "r²SCAN+rVV10", "starting_structure": "a measured one from the Crystallography Open Database"}, "ground_state": {"method": "r²SCAN+rVV10", "program": "dft", "energy_above_hull_meV_per_atom": 189, "band_gap_eV": 2.79, "magnetic_order": "none"}, "notes_on_the_results": {"notes": ["Spin–orbit coupling doesn't change the gap in r²SCAN on this structure, and so is taken not to change HSE06's.", "The remaining notes are on the crystal's structure and ground state.", "Its volume ends 8% smaller and its cell's b ends 7% shorter than in the measured structure from which it began. The calculation leaves out thermal and zero-point expansion."]}, "run_times": {"this_property": ["HSE06 single point with band energies (44 atoms, 36 k-points, bands at 10 k-points): 40 s on 32 vCPUs (Intel Xeon).", "r²SCAN single point, 2 runs (44 atoms): 9 s (36 k-points) and 14 s (96 k-points) on 16 vCPUs (AMD EPYC).", "r²SCAN single point with band energies, 3 runs (44 atoms, 36 k-points): from 12 s (bands at 45 k-points) to 17 s (bands at 85 k-points) on 16 vCPUs (AMD EPYC), summing to 43 s.", "r²SCAN+SOC single point with band energies (44 atoms, 36 k-points, with a search for the band edges over many further k-points): 28 s on 16 vCPUs (AMD EPYC).", "Together these used 46 vCPU-minutes.", "Of these, the runs added for a study of the band edges with spin–orbit coupling (methods run: r²SCAN, r²SCAN+SOC) used 25 vCPU-minutes.", "A calculation may also rest on runs that weren't added for it."]}}